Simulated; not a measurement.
{"material": "amorphous SiO₂/largely crystalline HfO₂ with an oxide layer of 75% Zr and 25% Ca", "family": "dipole layers between amorphous silica and largely crystalline hafnia", "design": {"dopant": "Zr", "codopant": "Ca", "share": 25}, "added_cations_1e14_per_cm2": {"Ca": 1.81, "Zr": 5.44}, "method": "Learned potentials made this structure. NEP89 quenched the two films, and PET-MAD relaxed them, and then, with every mass set to 25 u, melted the middle of the stack at 5000 K, held it at 3200 K for 4.5 ps, cooled it to 1400 K in 9 ps and then to 100 K, and relaxed it. r²SCAN at 500 eV (PAW, Γ point, dipole correction) then relaxed it for up to 12 steps, towards 0.12 eV/Å. Atoms tagged 0 stayed where the potentials put them, and those tagged 2 moved as one body. The undoped stacks' and crystalline oxides' values were calculated beforehand in the DFT code, with the same PAW files. A threshold shift is the vacuum step of a blank, which is the same stack with a layer of HfO₂, less this stack's.", "check_against_measurements": "This method missed its check: for six elements, differences between mean shifts were 0.32 V off, where 0.25 was allowed and predicting no change gives 0.44. That supports a large change's direction, and not its size. The other quantities are unchecked. No measured shift was compared for Ca. No measured shift was compared for Zr.", "limits": "There is no silicon channel, gate metal or fixed charge, and the layer was put at the interface by hand. The potentials have no explicit long-range electrostatics. PET-MAD's energies favour large dipoles more than r²SCAN's do, so it probably exaggerates differences between layers. The slab's free faces can set its gap. The melt's height is fixed by an assumed volume for each oxide, which the added thickness mostly repeats.", "note": "This is one small glass. Its step scatters from glass to glass by 0.6 to 1.2 V, depending on the layer, so only the mean of many is a prediction. A state's shares are as the DFT code divides it among the atoms, and another division would give other shares.", "zero_of_the_shifts": "The blank only adds HfO₂ to HfO₂, which should shift nothing, yet its vacuum step lies 0.26 ± 0.05 V from that of the stack with no layer, for an unknown cause. So the zero of these shifts is unsure by about that much, and those from the blank were mostly more negative than the measured ones.", "threshold_shift_of_all_cells_V": {"mean": -0.308, "standard_error": 0.065, "cells": 126, "mean_from_the_stack_with_no_layer": -0.053}, "r2SCAN": {"vacuum_step_hafnia_less_silica_eV": -1.79, "slab_gap_eV": 3.648, "highest_filled_state_shares": {"Si": 0.02, "O": 0.95, "Hf": 0.0, "Zr": 0.01, "Ca": 0.02}, "lowest_empty_state_shares": {"Si": 0.0, "O": 0.39, "Hf": 0.58, "Zr": 0.04, "Ca": 0.0}, "threshold_shift_V": -0.142, "largest_force_left_eV_per_angstrom": 0.084, "dopants": {"Ca": {"effective_coordination_number": 4.15, "oxygen_bond_angstrom": 2.294, "share_of_its_oxygens_on_Si": 0.67, "share_of_its_oxygens_on_Hf": 0.22}, "Zr": {"effective_coordination_number": 5.18, "oxygen_bond_angstrom": 2.093, "share_of_its_oxygens_on_Si": 0.32, "share_of_its_oxygens_on_Hf": 0.56}}, "Si_O_Si_bridges": 41, "oxygens_on_one_Si": 14, "O_O_bonds": 0}, "structure_from_the_learned_potentials": {"cell_angstrom": [10.5, 10.5, 29.0], "elements": "Si O O O O Si Si O O O Si O Si O O Si Si O Si Si O O O O O O O Si O O Si O O O O O O O Si O Si Si O O Si O Si O O O O Si O O O O Si O O O Si O O Si O O Si O O Si Si Si O Hf Hf O O O O O O O O Hf O Hf O O O O O Hf O Hf O Hf O O O O O Hf Hf O O Hf Hf O O O O O Hf Hf O O O O Hf Hf O O O O Hf Hf O O O O Hf Hf O O Hf Hf O Hf Hf O O O Hf O Zr Ca O Zr O O O Zr Zr O O O Zr O O O O Zr O Ca O O", "tags": "0000010110110111001010101011001011000011011001010110110111100001101001002212221211111122212121211221211122121112221111221221121112222221122122111111111111111111111111", "positions_angstrom": [[2.89, 8.423, 5.779], [7.888, 6.806, 6.127], [8.286, 2.009, 7.106], [9.665, 8.575, 5.631], [4.387, 8.602, 5.204], [8.664, 2.776, 14.614], [6.776, 9.222, 8.66], [4.146, 3.484, 9.748], [10.456, 4.347, 12.526], [8.072, 8.752, 7.797], [8.765, 7.911, 18.666], [0.21, 5.85, 10.385], [1.938, 3.24, 6.846], [7.025, 0.01, 9.586], [5.914, 5.647, 10.609], [9.147, 5.671, 9.921], [1.843, 8.073, 8.32], [3.144, 2.26, 6.366], [6.752, 6.964, 10.85], [1.388, 6.0, 6.321], [8.389, 2.861, 13.01], [4.971, 0.527, 5.614], [2.57, 9.86, 11.991], [1.742, 9.541, 5.422], [8.601, 4.319, 10.671], [8.966, 5.626, 8.315], [8.366, 6.902, 10.553], [9.306, 3.408, 11.8], [0.643, 9.047, 7.779], [0.4, 2.81, 6.542], [0.366, 1.208, 10.146], [2.182, 4.626, 6.083], [4.423, 10.176, 10.2], [0.873, 0.561, 13.516], [7.006, 9.18, 5.369], [5.868, 2.868, 6.058], [1.496, 6.551, 7.852], [10.315, 5.756, 6.023], [3.432, 9.07, 10.877], [6.725, 7.274, 12.491], [8.16, 8.385, 6.202], [0.993, 9.909, 12.381], [8.432, 4.3, 15.266], [10.125, 0.452, 6.151], [8.85, 5.644, 6.692], [1.928, 1.739, 10.234], [0.329, 9.528, 6.241], [2.39, 8.29, 9.834], [4.987, 1.571, 8.118], [9.973, 2.208, 11.015], [4.268, 7.993, 11.748], [9.874, 1.693, 7.123], [0.273, 10.301, 10.938], [5.893, 1.944, 10.604], [2.157, 7.042, 5.344], [6.297, 8.101, 9.741], [5.862, 0.313, 10.708], [2.176, 4.277, 11.004], [9.379, 10.388, 15.468], [5.635, 9.435, 7.534], [4.702, 1.822, 6.525], [6.578, 3.609, 8.42], [3.113, 8.473, 7.396], [1.01, 5.248, 11.662], [0.535, 8.493, 13.003], [1.97, 3.516, 8.431], [2.562, 3.179, 9.863], [10.328, 1.296, 8.608], [8.047, 4.34, 6.228], [5.48, 2.693, 9.227], [7.188, 3.207, 6.95], [5.518, 9.542, 5.92], [3.419, 2.189, 21.969], [10.418, 0.719, 23.362], [1.467, 7.327, 14.36], [6.914, 2.188, 21.973], [5.164, 4.676, 23.738], [5.17, 7.117, 23.789], [5.305, 0.654, 19.712], [5.17, 9.926, 23.735], [7.049, 4.078, 18.252], [3.677, 7.315, 17.266], [8.758, 9.051, 19.927], [3.369, 7.641, 19.258], [10.228, 2.596, 15.015], [0.116, 5.382, 19.672], [10.416, 4.716, 21.782], [10.413, 7.44, 21.976], [10.424, 9.968, 21.777], [2.945, 0.682, 16.09], [1.671, 9.923, 23.733], [3.742, 9.261, 16.21], [3.416, 4.717, 21.783], [3.498, 4.44, 19.573], [10.416, 2.191, 21.975], [6.632, 2.115, 19.201], [1.206, 0.955, 19.9], [3.417, 7.438, 21.979], [8.664, 4.676, 23.737], [5.781, 9.382, 17.307], [6.921, 7.436, 21.97], [3.751, 2.42, 16.675], [6.774, 5.4, 19.75], [2.131, 6.058, 19.549], [1.671, 1.864, 23.785], [3.419, 0.718, 23.36], [3.118, 0.21, 19.823], [8.663, 7.12, 23.796], [7.708, 0.51, 18.541], [5.667, 2.165, 17.372], [8.645, 2.197, 20.126], [3.423, 9.962, 21.778], [6.917, 5.97, 23.366], [8.665, 3.306, 22.264], [4.697, 3.654, 15.365], [4.966, 8.588, 20.168], [1.695, 9.007, 15.536], [0.095, 4.32, 17.887], [6.916, 0.721, 23.364], [8.666, 8.556, 22.261], [3.286, 9.603, 18.233], [1.664, 4.672, 23.737], [8.671, 9.929, 23.729], [1.999, 8.805, 20.205], [1.126, 2.484, 18.415], [1.666, 8.554, 22.261], [3.707, 4.473, 17.589], [10.348, 1.056, 17.841], [5.317, 3.511, 20.158], [5.164, 1.869, 23.792], [5.166, 3.308, 22.264], [5.17, 8.554, 22.262], [1.66, 7.115, 23.791], [6.917, 9.966, 21.78], [10.412, 5.968, 23.367], [6.457, 9.454, 19.114], [1.518, 3.682, 20.082], [1.668, 3.306, 22.262], [3.414, 5.968, 23.369], [8.428, 8.744, 17.345], [8.665, 1.869, 23.791], [6.918, 4.714, 21.782], [9.631, 0.521, 19.678], [3.151, 2.138, 18.694], [0.372, 4.492, 15.84], [8.043, 6.56, 14.433], [1.891, 6.19, 12.598], [6.571, 3.775, 16.268], [5.113, 9.994, 14.917], [8.707, 5.186, 20.066], [10.094, 7.054, 18.684], [4.094, 5.819, 15.979], [5.536, 8.76, 13.385], [1.7, 2.859, 16.491], [3.821, 7.534, 14.652], [4.777, 6.033, 19.635], [0.7, 0.514, 15.479], [7.516, 1.941, 15.394], [6.113, 10.247, 12.185], [10.319, 6.339, 15.034], [7.231, 8.608, 14.667], [7.459, 10.004, 15.996], [6.136, 5.744, 15.869], [4.052, 5.713, 11.566], [7.282, 7.258, 19.038], [2.13, 5.414, 15.346]]}, "structure_after_r2SCAN": {"cell_angstrom": [10.5, 10.5, 29.0], "elements": "Si O O O O Si Si O O O Si O Si O O Si Si O Si Si O O O O O O O Si O O Si O O O O O O O Si O Si Si O O Si O Si O O O O Si O O O O Si O O O Si O O Si O O Si O O Si Si Si O Hf Hf O O O O O O O O Hf O Hf O O O O O Hf O Hf O Hf O O O O O Hf Hf O O Hf Hf O O O O O Hf Hf O O O O Hf Hf O O O O Hf Hf O O O O Hf Hf O O Hf Hf O Hf Hf O O O Hf O Zr Ca O Zr O O O Zr Zr O O O Zr O O O O Zr O Ca O O", "tags": "0000010110110111001010101011001011000011011001010110110111100001101001002212221211111122212121211221211122121112221111221221121112222221122122111111111111111111111111", "positions_angstrom": [[2.89, 8.423, 5.779], [7.888, 6.806, 6.127], [8.286, 2.009, 7.106], [9.665, 8.575, 5.631], [4.387, 8.602, 5.204], [8.446, 2.868, 14.454], [6.776, 9.222, 8.66], [4.141, 3.524, 9.738], [10.402, 4.406, 12.518], [8.072, 8.752, 7.797], [8.399, 8.22, 18.456], [0.203, 5.842, 10.335], [1.938, 3.24, 6.846], [6.988, 0.014, 9.583], [5.922, 5.639, 10.612], [9.135, 5.674, 9.906], [1.843, 8.073, 8.32], [3.144, 2.26, 6.366], [6.737, 6.974, 10.842], [1.388, 6.0, 6.321], [8.28, 2.859, 12.84], [4.971, 0.527, 5.614], [2.49, 9.834, 12.008], [1.742, 9.541, 5.422], [8.605, 4.288, 10.581], [8.966, 5.626, 8.315], [8.358, 6.881, 10.595], [9.305, 3.423, 11.737], [0.643, 9.047, 7.779], [0.4, 2.81, 6.542], [0.406, 1.235, 10.105], [2.182, 4.626, 6.083], [4.349, 10.212, 10.183], [0.66, 0.629, 13.334], [7.006, 9.18, 5.369], [5.868, 2.868, 6.058], [1.496, 6.551, 7.852], [10.315, 5.756, 6.023], [3.364, 9.098, 10.856], [6.637, 7.353, 12.45], [8.16, 8.385, 6.202], [0.876, 9.941, 12.262], [8.195, 4.424, 15.008], [10.125, 0.452, 6.151], [8.85, 5.644, 6.692], [1.988, 1.709, 10.199], [0.329, 9.528, 6.241], [2.339, 8.305, 9.834], [4.987, 1.571, 8.118], [10.096, 2.262, 11.018], [4.218, 7.999, 11.662], [9.874, 1.693, 7.123], [0.256, 10.29, 10.785], [5.86, 1.962, 10.588], [2.157, 7.042, 5.344], [6.301, 8.086, 9.715], [5.804, 0.336, 10.675], [2.139, 4.256, 11.012], [9.039, 10.564, 15.195], [5.635, 9.435, 7.534], [4.702, 1.822, 6.525], [6.578, 3.609, 8.42], [3.113, 8.473, 7.396], [0.983, 5.268, 11.626], [0.329, 8.542, 12.826], [1.97, 3.516, 8.431], [2.564, 3.181, 9.86], [10.328, 1.296, 8.608], [8.047, 4.34, 6.228], [5.466, 2.713, 9.214], [7.188, 3.207, 6.95], [5.518, 9.542, 5.92], [3.049, 2.63, 21.708], [10.048, 1.159, 23.102], [1.284, 7.48, 14.207], [6.544, 2.629, 21.713], [4.794, 5.117, 23.478], [4.8, 7.558, 23.529], [4.969, 1.0, 19.452], [4.8, 10.366, 23.474], [6.72, 4.341, 17.972], [3.417, 7.602, 17.046], [8.387, 9.365, 19.717], [3.008, 7.982, 19.009], [9.992, 2.692, 14.904], [-0.249, 5.662, 19.369], [10.046, 5.157, 21.521], [10.043, 7.881, 21.716], [10.054, 10.408, 21.517], [2.676, 0.938, 15.789], [1.301, 10.364, 23.472], [3.506, 9.54, 15.993], [3.046, 5.158, 21.523], [3.158, 4.811, 19.314], [10.047, 2.632, 21.715], [6.309, 2.425, 18.951], [0.86, 1.31, 19.669], [3.047, 7.878, 21.719], [8.295, 5.117, 23.477], [5.432, 9.67, 17.121], [6.551, 7.877, 21.71], [3.462, 2.671, 16.403], [6.41, 5.689, 19.454], [1.763, 6.394, 19.216], [1.301, 2.305, 23.525], [3.05, 1.159, 23.1], [2.786, 0.54, 19.54], [8.293, 7.561, 23.536], [7.366, 0.828, 18.262], [5.365, 2.404, 17.103], [8.317, 2.464, 19.857], [3.053, 10.403, 21.518], [6.547, 6.411, 23.105], [8.295, 3.747, 22.004], [4.424, 3.895, 15.091], [4.575, 9.0, 19.915], [1.436, 9.176, 15.362], [-0.247, 4.578, 17.607], [6.546, 1.161, 23.104], [8.296, 8.997, 22.001], [2.912, 9.908, 17.958], [1.294, 5.113, 23.477], [8.301, 10.37, 23.469], [1.637, 9.181, 19.946], [0.81, 2.775, 18.163], [1.296, 8.994, 22.001], [3.535, 4.743, 17.368], [10.08, 1.303, 17.552], [4.98, 3.886, 19.888], [4.795, 2.31, 23.531], [4.796, 3.749, 22.003], [4.8, 8.995, 22.002], [1.291, 7.556, 23.531], [6.547, 10.407, 21.52], [10.042, 6.409, 23.107], [6.132, 9.787, 18.907], [1.179, 4.023, 19.813], [1.298, 3.747, 22.001], [3.044, 6.409, 23.108], [8.08, 9.086, 17.172], [8.295, 2.31, 23.53], [6.548, 5.155, 21.522], [9.311, 0.815, 19.392], [2.821, 2.409, 18.423], [0.139, 4.667, 15.572], [7.873, 6.742, 14.33], [1.841, 6.274, 12.509], [6.292, 3.971, 15.994], [4.971, 10.247, 14.742], [8.34, 5.405, 19.775], [9.726, 7.362, 18.465], [3.877, 6.08, 15.791], [5.376, 8.823, 13.316], [1.482, 3.214, 16.292], [3.649, 7.804, 14.478], [4.421, 6.406, 19.418], [0.374, 0.581, 15.283], [7.23, 2.098, 15.195], [6.053, 10.286, 12.146], [10.112, 6.519, 14.839], [6.984, 8.723, 14.613], [7.075, 10.288, 15.77], [5.913, 5.947, 15.63], [4.007, 5.736, 11.449], [6.926, 7.558, 18.812], [1.929, 5.645, 15.187]]}, "run_times": ["melt and quench of 2 cells with the learned potential PET-MAD, 64 runs (166 atoms): 1,982 to 6,646 s each on 4 vCPUs (AMD EPYC, Intel Xeon).", "r²SCAN relaxation, 126 runs (166 atoms): 110 to 870 s each on 16 vCPUs (AMD EPYC, Intel Xeon).", "HSE06 single point, 4 runs (166 atoms): 451 to 991 s each on 16 vCPUs (AMD EPYC, Intel Xeon)."]}